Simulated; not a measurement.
{"property": "migration barrier, by several methods", "host": "GaN", "host_structure": "wurtzite", "defect": "interstitial Au", "charge": 1, "unpaired_electrons": 0, "definition": "The highest point of the lowest path that was found on which the guest can travel without end in at least one direction, counted from the defect's lowest form (a form is a relaxed local minimum), at a fixed charge and spin. As for diffusion in equilibrium, the path needn't pass through that form, though a guest that starts there has to get out of it first. The guest may take a host atom's site while that atom stays beside it (within 3.3 Å for the lowest form, unless the path has a lower one, and about 4.7 Å on the way, or 0.3 Å more in the larger cell). It leaves out the energy to form the defect, and any trapping at others. That path is r²SCAN's, for travel within the (0 0 1) plane. A rough first look in r²SCAN tried the charges +3, +1 and −1, and set aside +3, for which it had no lowest form that held its carriers. This one was taken as the lowest of the rest over part of the gap. It needn't be the stable one at a given Fermi level.", "in_every_method": "The structures are r²SCAN's, in fixed supercells on the host's r²SCAN lattice, and the other methods' values are at those. A method shares the doubts of those that it builds on. There is no zero-point, thermal or spin–orbit term, and the two functionals have no added dispersion term. The values are for supercells with no spin polarisation, and a state with opposite moments on two parts of the defect can be lower. A charged cell has a uniform background, and no correction, which would nearly cancel in a barrier.", "check_against_measurements": "Only the two functionals were set against measurements of anything like this defect. The search can miss a lower form or path, which no later method would mend, and a measured barrier can include trapping or be along a harder direction.", "methods": [{"method": "r²SCAN", "program": "dft", "how": "Plane-wave PAW DFT, on the host's r²SCAN lattice, with the supercell fixed and all atoms free. Forms were relaxed from many starts and joined by climbing-image elastic bands, in r²SCAN at 420 eV, in 96 sites with one mean-value k-point. The search then went on from its low forms and hops in 300 sites with one mean-value k-point. In all it took 94 relaxations and 84 bands in r²SCAN. r²SCAN's barrier is from single points on the deciding structures, at 520 eV with 2×2×2 k-points. Those runs were made earlier, and aren't among the times below.", "known_error": "It missed 10 loosely measured barriers of interstitials, most in nitrides, by 0.43 eV on average (at worst 1.15 too low).", "barrier_eV": 1.09}, {"method": "HSE06", "program": "dft", "how": "r²SCAN's value, plus the change from r²SCAN to HSE06 in self-consistent single points, in 96 sites at 520 eV with one mean-value k-point.", "known_error": "With its own structures it did about as well as r²SCAN on those.", "barrier_eV": 1.11}, {"method": "RPA+ on r²SCAN's orbitals", "program": "dft", "how": "r²SCAN's value, plus the change from r²SCAN to exact exchange with random-phase correlation and a local short-range correction, evaluated once on r²SCAN's orbitals. That is for the whole cell of 96 sites at 500 eV, without the cores' correlation, at the one k-point (½, ½, 0).", "known_error": "It wasn't checked on this sort of defect, and was no nearer than r²SCAN to other guests' measured barriers. Another k-point moved its change by up to 0.24 eV in a test with a small gap, and by 0.03 or less in four others.", "barrier_eV": 1.09, "each_run_with_its_scf": ["29.8 minutes on 32 vCPUs, with 28 GiB", "29.6 minutes on 32 vCPUs, with 28 GiB"]}, {"method": "RPA+ on HSE06's orbitals", "program": "dft", "how": "HSE06's value, plus the change from HSE06 to exact exchange with random-phase correlation and a local short-range correction, evaluated once on HSE06's orbitals. That is for the whole cell of 96 sites at 500 eV, without the cores' correlation, at the one k-point (½, ½, 0).", "known_error": "It wasn't checked on this sort of defect, and was no nearer than r²SCAN to other guests' measured barriers. Other k-points moved its change by up to 0.05 eV in five hops in Si and Ge.", "barrier_eV": 1.1, "each_run_with_its_scf": ["37.5 minutes on 32 vCPUs, with 36 GiB", "64.3 minutes on 32 vCPUs, with 36 GiB"]}, {"method": "CCSD(T) embedded in RPA+", "program": "dft", "how": "The value in RPA+ on HSE06's orbitals, plus the change when coupled cluster with singles, doubles and perturbative triples replaces it for a region around the defect, in the same cell and at the same k-point. It keeps about 8 to 11 virtual natural orbitals for each occupied one, with an MP2 correction for more. The rest of the crystal stays in RPA+.", "known_error": "It wasn't checked on this sort of defect, and was no nearer than r²SCAN to other guests' measured barriers. A larger region or more virtual orbitals moved it by up to 0.03 eV in five simple closed-shell hops.", "why_null": "It wasn't run, since a region of whole shells, with all the nearest neighbours of the atoms that change, would have over about 48 occupied orbitals, the limit that was set for these machines' memory.", "barrier_eV": null}], "structures": {"about": "r²SCAN's places in the smaller cell, in Å, of the atoms near the change, at the minimum and then at the saddle, where like atoms are paired by nearness. The saddle needn't lie beside the minimum, so the arrows needn't show a single hop, and an atom's periodic image may be nearer to the guest than the place that is shown.", "unit_cell_ang": [[3.183, 0.0, 0.0], [-1.591, 2.757, 0.0], [0.0, 0.0, 5.183]], "supercell_ang": [[0.0, 0.0, -10.367], [9.549, -5.513, 0.0], [-9.549, -5.513, 0.0]], "atoms": ["Au 0.00 0.00 0.00 → -0.58 -0.35 0.47", "N 0.66 -0.38 1.82 → 1.33 -0.74 1.04", "Ga 1.10 -0.63 -1.87 → 1.26 -0.66 -0.91", "N 2.47 0.61 -1.61 → 2.44 0.61 -1.50", "N 0.71 -2.44 -1.61 → 0.72 -2.35 -1.49", "Ga 2.30 0.58 1.94 → 2.39 0.56 1.86", "Ga 0.65 -2.27 1.94 → 0.76 -2.36 1.87", "N 0.70 -0.41 -3.85 → 0.66 -0.38 -4.00", "N -1.17 0.68 -1.53 → -1.17 0.64 -1.49", "Ga -1.10 0.64 2.11 → -1.43 0.92 2.19", "N -2.58 -0.34 1.25 → -2.68 -0.34 1.21", "Ga 0.65 -2.45 -3.58 → 0.66 -2.25 -3.42", "Ga 2.44 0.67 -3.58 → 2.28 0.57 -3.44", "Ga -2.62 -0.36 -0.75 → -2.72 -0.36 -0.90", "Ga 0.67 -0.39 4.37 → 0.66 -0.38 4.40", "N 3.83 -0.36 1.19 → 3.98 -0.36 1.20", "N 2.22 -3.14 1.19 → 2.33 -3.28 1.19", "Ga 3.91 -0.37 -0.76 → 3.98 -0.36 -0.74", "Ga -1.00 2.45 -0.75 → -0.99 2.40 -0.77", "Ga 2.27 -3.20 -0.76 → 2.30 -3.25 -0.75", "N 0.65 -2.27 3.91 → 0.66 -2.22 3.79", "N 2.30 0.57 3.91 → 2.25 0.56 3.79", "Ga -1.00 0.58 -3.44 → -0.95 0.54 -3.37", "N -0.99 2.41 1.25 → -1.01 2.49 1.22", "N -0.99 0.57 4.00 → -0.99 0.59 3.95", "N -0.93 -3.11 1.20 → -0.92 -3.14 1.20", "Ga 3.82 -2.20 1.81 → 3.83 -2.20 1.81", "N 3.82 -2.20 -1.39 → 3.82 -2.19 -1.39", "Ga -2.54 -2.20 1.83 → -2.53 -2.21 1.85", "Ga -0.92 -3.11 -0.77 → -0.93 -3.12 -0.76", "Ga 2.24 2.35 -0.77 → 2.24 2.38 -0.75", "N 2.23 2.37 1.20 → 2.24 2.37 1.20", "N -2.52 -2.20 -1.38 → -2.54 -2.21 -1.40"]}, "run_times": ["r²SCAN single point, in the DFT code, 2 runs (97 atoms): 12 to 14 s each on 16 vCPUs (AMD EPYC).", "HSE06 single point, in the DFT code, 2 runs (97 atoms): 69 to 75 s each on 16 vCPUs (AMD EPYC).", "RPA+ single point on r²SCAN's orbitals, in the DFT code, 2 runs (97 atoms): 1,779 to 1,789 s each on 32 vCPUs (AMD EPYC).", "RPA+ single point on HSE06's orbitals, in the DFT code, 2 runs (97 atoms): 2,250 to 3,862 s each on 32 vCPUs (AMD EPYC, Intel Xeon)."]}